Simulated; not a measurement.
{"formula": "Au2GaAlSe4", "space_group": "I-4", "property": "orbital make-up of the electronic states", "method": {"name": "r²SCAN+rVV10, with Löwdin's projections of the states", "program": "our DFT code", "known_error": "In our tests on 61 crystals, our DFT code and VASP agreed within 0.05 eV on a centre and 1 point on a share nine times in ten, but another choice of orbitals often changes a share by 10 to 60% of itself, and typically moves a centre by 0.1 eV, or by 0.3 for an early metal's d and 0.7 for a metal's p."}, "notes": ["Our DFT code projects the states on free atoms' orbitals, made orthogonal by Löwdin's method, and our own script averages over energy, so counts and shares are approximate.", "A shell's centre is the mean energy of the middle 80% of its filled states, over all its element's atoms, and its marks are the means around their 10% and 90% points. Its count includes its share of the bonds, so a formally empty shell has one too.", "The shares of the highest filled and the lowest empty state are means over any states that are degenerate with them. Those within 0.3 eV can differ, since a flatter band nearby can outweigh that state.", "These states are calculated without spin–orbit coupling, which would split Au 5d and Se 4p, and could mix or swap the make-up of the band edges.", "The remaining notes are on the crystal's structure and ground state.", "The ground state's two gaps alone don't show whether spin–orbit coupling has inverted the bands."], "caution": "Some of these results are doubtful; see the notes after them.", "structure": {"cell": {"a": 5.882, "c": 11.111}, "sites": [["Au", "2a", 0, 0, 0], ["Au", "2c", 0, 0.5, 0.25], ["Ga", "2b", 0, 0, 0.5], ["Al", "2d", 0, 0.5, 0.75], ["Se", "8g", 0.223, 0.2511, 0.6258]], "relaxed_in": "r²SCAN+rVV10", "starting_structure": "a calculated one from the Open Quantum Materials Database"}, "values": {"filled_shells": {"Au 5d": {"electrons_per_atom": 9.7, "centre_eV": -3.28, "lower_mark_eV": -4.9, "upper_mark_eV": -1.2}, "Ga 4s": {"electrons_per_atom": 1.1, "centre_eV": -7.94, "lower_mark_eV": -14.4, "upper_mark_eV": -3.7}, "Ga 4p": {"electrons_per_atom": 1.7, "centre_eV": null, "lower_mark_eV": null, "upper_mark_eV": -1.9}, "Al 3p": {"electrons_per_atom": 1.7, "centre_eV": null, "lower_mark_eV": null, "upper_mark_eV": -1.8}, "Se 4p": {"electrons_per_atom": 4.6, "centre_eV": -3.79, "lower_mark_eV": -6.3, "upper_mark_eV": -0.9}}, "shares_within_0.3_eV_of_the_valence_band_top_percent": {"Se 4p": 60, "Au 5d": 33, "Al 3p": 2, "Ga 4p": 1, "the rest": 4}, "shares_within_0.3_eV_of_the_conduction_band_bottom_percent": {"Ga 4s": 14, "Se 4p": 13, "Au 5d": 3, "the rest": 70}, "shares_of_the_highest_filled_state_percent": {"Se 4p": 64, "Au 5d": 32, "Al 3p": 1, "the rest": 3}, "shares_of_the_lowest_empty_state_percent": {"Ga 4s": 16, "Se 4p": 2, "Au 5d": 1, "the rest": 81}}, "ground_state": {"method": "r²SCAN+rVV10", "program": "our DFT code", "energy_above_hull_meV_per_atom": 112, "magnetic_order": "none"}, "notes_on_the_results": {"notes": ["Part of Ga 4p lies far down, among the s bands, which pull its lower mark down to −13.9 eV, and can pull its centre too, which comes out at −6.40 eV, so neither is given as a value.", "Part of Al 3p lies far down, among the s bands, which pull its lower mark down to −14.0 eV, and can pull its centre too, which comes out at −6.66 eV, so neither is given as a value.", "Energies are from the valence-band top, and states are counted down to −12 eV, or −17 for Ga 4s, Ga 4p, Al 3p and Se 4p. A shell may have gaps between its marks, so its centre is a mean and needn't be a level. Weight in a distant band can pull a mark far out, and the centre too.", "At the conduction-band bottom the band is so light that few k-points lie near it, so the shares within 0.3 eV of it may be off by 10 points.", "The rest of the states lies in shells that aren't named, such as most elements' outer s, or in no orbital, as between the atoms. At the conduction-band bottom it is so large that the named shells are a poor description. Most metals' empty p shells aren't projected on, so their neighbours' counts and shares take in part of that weight.", "The remaining notes are on the crystal's structure and ground state.", "In r²SCAN+rVV10, a gap as narrow as this crystal's is often half the real one, or less."]}, "run_times": {"this_property": ["Our DFT code, r²SCAN+rVV10 single point with density of states (8 atoms, 6×6×6 k-mesh, 11×11×11 k-mesh for the density of states): 33 s on 16 vCPUs (AMD EPYC)."]}}